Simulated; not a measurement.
{"formula": "CaAg2SnS4", "space_group": "I222", "property": "band gap", "method": {"name": "HSE06, without phonons or spin–orbit coupling, but for the values that name the coupling", "program": "dft", "known_error": "In our tests on 80 compounds of Cu or Ag, HSE06 missed the measured gap by 0.35 eV on average, and was usually too narrow."}, "notes": ["The change that spin–orbit coupling makes to the gap is from HSE06 made self-consistent with it.", "Coordinates of k are in the reciprocal axes of the conventional cell."], "values": {"band_gap_eV": 1.26, "gap_type": "indirect", "valence_top_at": "zone-boundary point k = (0, 0, 1)", "conduction_bottom_at": "Γ", "least_direct_gap_eV": 2.06, "least_direct_gap_at": "zone-boundary point k = (0, 0, 1)", "band_gap_with_spin_orbit_eV": 1.25, "least_direct_gap_with_spin_orbit_eV": 2.06}, "structure": {"cell": {"a": 6.885, "b": 7.233, "c": 7.618}, "sites": [["Ag", "4g", 0, 0.2949, 0], ["Ca", "2b", 0.5, 0, 0], ["Sn", "2c", 0, 0, 0.5], ["S", "8k", 0.2, 0.203, 0.6734]], "relaxed_in": "r²SCAN", "starting_structure": "a calculated one from the Alexandria database"}, "ground_state": {"method": "r²SCAN", "program": "dft", "energy_above_hull_meV_per_atom": 53, "band_gap_eV": 0.69, "band_gap_with_spin_orbit_eV": 0.68, "magnetic_order": "none"}, "run_times": {"this_property": ["HSE06 single point (8 atoms, 96 k-points): 17 s on 16 vCPUs (Intel Xeon).", "HSE06 single point with band energies (8 atoms, 3×3×3 k-mesh, bands at 1 k-point): 9 s on 16 vCPUs (AMD EPYC).", "HSE06+SOC single point with band energies (8 atoms, 3×3×3 k-mesh, bands at 1 k-point): 49 s on 16 vCPUs (AMD EPYC).", "Together these used 20 vCPU-minutes."]}}